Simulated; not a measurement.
{"formula": "HfS2", "space_group": "Fd-3m", "property": "point defect", "of": {"defect": "P on S's site"}, "method": {"name": "r²SCAN supercell at one k-point, searched from several starting structures in PBEsol, corrected for its size, and set against HSE06's band edges", "program": "VASP 6.6.1, with our DFT code for the band edges and the permittivity, and pydefect 0.10.1 for the correction", "known_error": "Twenty-four acceptors' levels were 0.26 eV from measured ones on average, and mostly too deep; formation energies were 0.5 eV off for Schottky and Frenkel pairs, nearly all in halides, and a like calculation of neutral oxygen vacancies was 0.8 eV off."}, "notes": ["Only the nearest neighbours are listed, so longer bonds may be left out."], "structure": {"origin_choice": 2, "cell": {"a": 10.359}, "sites": [["Hf", "16c", 0, 0, 0], ["S", "32e", 0.246, 0.246, 0.246]], "relaxed_in": "r²SCAN", "starting_structure": "a calculated one from the Alexandria database"}, "values": {"host_band_gap_eV": 1.43, "stable_charges": [3, -1], "further_charges_may_be_stable": true, "transition_levels": [{"charges": "+3/-1", "above_valence_band_eV": 0.75, "below_conduction_band_eV": 0.68}], "formation_energy_with_fermi_level_at_valence_band_top_eV": {"+3": -0.49, "+2": 0.64, "+1": 1.19, "0": 1.78, "-1": 2.51}, "formation_energy_with_fermi_level_in_mid_gap_eV": 1.66, "growth_for_these_energies": {"favours_the_defect": "most", "chemical_potentials_from_elements_at_0_K_eV": {"P": -0.3, "S": -1.41}, "in_equilibrium_with": ["solid HfPS from Alexandria"]}, "capture_of_a_carrier": {"charge_before": -1, "captures": "hole", "zero_phonon_line_eV": 0.73, "relaxation_energy_eV": 0.36, "mean_phonon_energy_meV": 19, "huang_rhys_factor": 18.6, "classical_barrier_to_nonradiative_capture_eV": 0.1, "emission_peak_if_radiative_eV": 0.37, "emission_width_at_300_K_eV": 0.33}}, "ground_state": {"method": "r²SCAN", "program": "our DFT code", "energy_above_hull_meV_per_atom": 9, "magnetic_order": "none"}, "notes_on_the_results": {"notes": ["Charges from +3 to −1 were calculated, in a supercell of 48 atoms whose images lie 10.4 Å apart. There, at one mean-value k-point, away from Γ, VASP relaxed 17 defect structures with PBEsol, and then, with r²SCAN, the best at each charge that the defect held. A relaxation stops, often at its first step in the second functional, once it is predicted to gain under 4 meV more in the first or 8 meV in the second, and that gain is counted. One that runs out of steps may have up to 50 meV left. The size correction (after Kumagai and Oba) uses a static permittivity of 34.", "Aligned by the mean electrostatic potential, HSE06's valence-band top lies 0.30 eV below r²SCAN's, and its conduction-band bottom 0.16 eV above r²SCAN's, whose gap is 0.98 eV with the supercell's settings. These values leave out spin–orbit coupling, which narrows the ground state's gap by 0.05 eV. Unless it is said below, a deep level stays put while those edges move, so its depth changes by that edge's shift.", "The level (+3/−1) takes more than one electron at once (negative U), and there the charge +2 lies 0.38 eV higher, +1 lies 0.18 eV higher and 0 lies 0.02 eV higher.", "At a charge of −1, it has 3 Hf at 2.52 Å, where S had 3 Hf at 2.55 Å. At a charge of +3, it has 2 S at 2.12 to 2.19 Å and 2 Hf at 2.49 to 2.69 Å, where S had 3 Hf at 2.55 Å (of which 1 Hf is now 3.98 Å away), and lies 1.7 Å off the site, and one Hf atom has moved 1.1 Å away from the defect's site.", "At a charge of +1 it or the atoms near it can rearrange, but the best such structure that was found misses being stable by 0.18 eV where it comes nearest: it has 1 S at 2.29 Å and 3 Hf at 2.52 to 2.75 Å, where S had 3 Hf at 2.55 Å, and lies 0.6 Å off the site.", "At a charge of −1 the defect can capture a hole from the valence-band top, which frees 0.73 eV. The atoms then move, by 3.3 amu^½ Å in mass-weighted distance, and give 0.36 eV to phonons, so the emission peaks at 0.37 eV. Of that relaxation, 0.16 eV is the correction for the cell's size, mostly for the ions' polarisation beyond it. The motion and its forces are only those within the cell. By the forces that set off that motion, the phonons' mean energy is 19 meV, and so the Huang–Rhys factor is 19. That makes the band 0.20 eV wide at half its height in the cold, and 0.33 eV at 300 K. The two states' parabolas cross 0.10 eV up, which is the classical barrier to capture without light. Any error in HSE06's gap passes into these energies. This capture is at the level (0/−1), 0.73 eV above the valence-band top and 0.70 eV below the conduction-band bottom. That isn't among the levels above, since the state at a charge of 0 misses being stable by 0.02 eV where it comes nearest. In that state, with one unpaired electron and 53% of the atoms' spin on one P, it has 3 Hf at 2.59 Å, where S had 3 Hf at 2.55 Å. Stiff modes rule the phonons' mean energy, so the Huang–Rhys factor is a lower bound. In our tests in GaN, this method's emission peaks were 0.15 to 0.9 eV too low.", "With the Fermi level less than 0.16 eV above the valence-band top its energy is below zero, so it would form until it had pushed the Fermi level back.", "The remaining notes are on the crystal's structure and ground state.", "The crystal lies 9 meV per atom above another structure of this formula, one from the Materials Project in space group P-3m1.", "At its size, the gap in r²SCAN is typically 20 to 40% too narrow, by our tests, and can be under half the real one."]}, "run_times": {"this_property": ["Our DFT code, HSE06 single point (12 atoms, 4×4×4 k-mesh): 33 s on 16 vCPUs (AMD EPYC).", "Our DFT code, r²SCAN single point with band energies (12 atoms, 4×4×4 k-mesh, bands at 4 k-points): 11 s on 4 vCPUs (AMD EPYC).", "Our DFT code, r²SCAN DFPT Γ-point phonons, permittivity and Born charges with their ground state (12 atoms, 5×5×5 k-mesh, further k-points of its own for the field's response): 56 s on 16 vCPUs (AMD EPYC).", "pydefect, finite-size charge corrections, 20 runs: 2 to 3 s each on 4 vCPUs (AMD EPYC), summing to 53 s.", "Its runs, timed or not, include those on the perfect crystal, and any on an element, but not those behind its hull of competing phases."]}}